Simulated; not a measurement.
{"formula": "Sn3N4", "space_group": "Fd-3m", "property": "large polarons", "method": {"name": "r²SCAN, by Fröhlich's model and Feynman's solution of it, from the band masses, the Born charges and the vibrations at Γ", "program": "dft", "known_error": "In our tests on six simple semiconductors and halides, the electrons' coupling lay within 20% of the value that follows from measurements in five (listed by Devreese, arXiv:cond-mat/0004497) and was half of it in CuCl (whose measured phonon we took from memory), and holes, edges of d or f bands and compounds of Pb, Bi or Po weren't tested."}, "notes": ["Spin–orbit coupling is left out. Where an edge is made of the levels of Sn, other than s levels, it can change that carrier's mass severalfold, and the other values change with the mass.", "Masses are in electron masses, at the polar phonons' energy from each band edge, and α is the Fröhlich coupling. The model leaves out short-range forces, which can trap a carrier whatever its α.", "Here k is in the reciprocal vectors of the cell that is given."], "caution": "Some of these results are doubtful; see the notes after them.", "values": {"electron_frohlich_coupling": 0.333, "electron_polaron_binding_meV": 27, "electron_polaron_mass_m_e": 0.13, "hole_frohlich_coupling": null, "hole_polaron_binding_meV": null, "hole_polaron_mass_m_e": null, "mean_longitudinal_polar_phonon_meV": 80}, "structure": {"origin_choice": 2, "cell": {"a": 9.037}, "sites": [["Sn", "8a", 0.125, 0.125, 0.125], ["Sn", "16d", 0.5, 0.5, 0.5], ["N", "32e", 0.259, 0.259, 0.259]], "relaxed_in": "r²SCAN", "starting_structure": "a calculated one from the Materials Project"}, "ground_state": {"method": "r²SCAN", "program": "dft", "energy_above_hull_meV_per_atom": 89, "magnetic_order": "none"}, "notes_on_the_results": {"notes": ["ε∞ is 7.25 and ε₀ is 15.4, and 1/ε∞ − 1/ε₀, as a mean over directions, is 0.0731. The longitudinal polar modes that screen most lie between 64 and 87 meV.", "Electrons, at Γ: the conductivity mass is 0.12, and α uses ⟨√m⟩² = 0.12. Summed over the polar modes, α is 0.33, and with a mean phonon of 80 meV the length √(ħ/2mω) is 19.9 Å. The polaron is bound by 26.6 meV, and its mass is 0.13.", "Holes, at Γ: the conductivity mass is 0.84, and α uses ⟨√m⟩² = 2.5, over 3 bands. Summed over the polar modes, α is 1.52, and with a mean phonon of 80 meV the length √(ħ/2mω) is 4.4 Å. That is only a few atomic spacings, so the model's values are rough. The polaron is bound by 124 meV, and its mass is 1.1. The bands' mixing, which is left out, would make the polaron heavier. By direction and band, the masses run from about 0.59 to 11 or more, so one mass stands for them only roughly. None of these numbers for the holes counts as a value, since in r²SCAN another valley at a point near k = (0.63, 0.63, 0), or a flat stretch of the band, lies within 0.05 eV of their edge, and the model leaves that out.", "With so narrow a calculated gap, ε∞ and a light band's mass can be far off, and the polarons' values with them.", "The remaining notes are on the crystal's structure and ground state.", "At its size, the gap in r²SCAN is typically 20 to 40% too narrow, by our tests, and can be under half the real one."]}, "run_times": {"this_property": ["r²SCAN DFPT Γ-point phonons, permittivity and Born charges with their ground state (14 atoms, 5×5×5 k-mesh, 7×7×7 k-mesh for the density and further k-points of its own for the field's response): 85 s on 4 vCPUs (AMD EPYC 9R45).", "r²SCAN single point with band energies (14 atoms, 5×5×5 k-mesh, bands at 49 k-points): 12 s on 4 vCPUs (AMD EPYC).", "r²SCAN single point with band energies, 2 runs (14 atoms, 5×5×5 k-mesh, bands at 11 k-points): 5 to 8 s each on 4 vCPUs (Intel Xeon).", "Together these used 7.3 vCPU-minutes."]}}